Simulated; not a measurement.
{"formula": "MgRuZn4", "space_group": "Immm", "property": "plasma frequency and Fermi velocity", "method": {"name": "r²SCAN", "program": "The DFT code and BoltzTraP2 26.3.1", "known_error": "In our tests on 28 metals, its plasma frequencies missed the measured ones by 13% in the median and were mostly too high, most of all in the magnets Fe and FeSn, at 1.7 and 2.6 times the measured."}, "notes": ["BoltzTraP2 interpolated the bands from 381 irreducible k-points. The sums over the Fermi surface are at 300 K, without spin–orbit coupling. The plasma frequency is Drude's, unscreened. All electrons are taken to have one mean free path λ, which isn't calculated. Correlations that make electrons heavier are left out."], "values": {"plasma_frequency_eV": 4.23, "rms_fermi_velocity_1e5_m_per_s": 5.4, "resistivity_times_mean_free_path_1e-16_ohm_m2": 15.5, "lowest_plasma_frequency_eV": 3.02, "highest_plasma_frequency_eV": 4.89, "resistivity_times_mean_free_path_along_best_axis_1e-16_ohm_m2": 11.9, "resistivity_times_mean_free_path_along_worst_axis_1e-16_ohm_m2": 27.3}, "structure": {"cell": {"a": 4.189, "b": 5.427, "c": 7.495}, "sites": [["Mg", "2a", 0, 0, 0], ["Ru", "2d", 0.5, 0, 0.5], ["Zn", "8l", 0, 0.2414, 0.3351]], "relaxed_in": "r²SCAN", "starting_structure": "a calculated one from the Alexandria database"}, "ground_state": {"method": "r²SCAN", "program": "dft", "energy_above_hull_meV_per_atom": 44, "magnetic_order": "none"}, "notes_on_the_results": {"notes": ["The plasma frequency is 4.89 eV along b, 4.54 along a and 3.02 along c, with a root mean square of 4.23. On their own k-mesh, these sums have 0.33 states per eV and atom at the Fermi level.", "The resistivity times λ is 11.9 × 10⁻¹⁶ Ω m² along b, 13.7 along a and 27.3 along c, with a harmonic mean of 15.5."]}, "run_times": {"this_property": ["r²SCAN single point with band energies, 2 runs (6 atoms, 576 k-points): 12 s (bands at 163 k-points) and 18 s (bands at 320 k-points) on 4 vCPUs (AMD EPYC).", "r²SCAN single point with band energies (6 atoms, 576 k-points, bands at 381 k-points): 6 s on 16 vCPUs (AMD EPYC).", "BoltzTraP2, band interpolation and Boltzmann transport, 2 runs (6 atoms, 2 bands): 6 s (163 irreducible k-points) and 7 s (381 irreducible k-points) on 4 vCPUs (AMD EPYC).", "Together these used 4.5 vCPU-minutes."]}}